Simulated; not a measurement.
{"formula": "ZrFeAl5", "space_group": "P4/mmm", "property": "magnetic ordering temperature, exchange couplings and magnons", "method": {"name": "r²SCAN linear response, with a classical Monte Carlo", "program": "The DFT code and UppASD 6.0.2"}, "notes": ["The spins are turned slightly, with all the electrons free to relax, and the energy is mapped on E = −Σ J e·e over pairs of unit vectors, so a positive J favours parallel spins.", "The model leaves out anisotropy, which can hold a collinear order against a small gain.", "The Curie–Weiss temperature is much rougher than an ordering temperature, and can have the wrong sign where couplings compete.", "A coupling's neighbours are the number of such pairs that an atom of its first site has, on average.", "The remaining notes are on the crystal's structure and ground state.", "r²SCAN puts the magnetic metals Cr, Fe and Co too low in energy beside many of their compounds, so one that has been made can seem unstable, most of all where that element is among its competing phases.", "r²SCAN can give a metal moments that are too large, or that the real one lacks, and can choose the wrong order."], "caution": "Some of these results are doubtful; see the notes after them.", "structure": {"cell": {"a": 4.101, "c": 6.743}, "sites": [["Zr", "1a", 0, 0, 0], ["Fe", "1b", 0, 0, 0.5], ["Al", "1c", 0.5, 0.5, 0], ["Al", "4i", 0, 0.5, 0.3072]], "relaxed_in": "r²SCAN", "starting_structure": "a calculated one from the Open Quantum Materials Database"}, "values": {"neel_temperature_K": null, "mean_field_temperature_K": null, "curie_weiss_temperature_K": -235, "model_keeps_the_order": false, "magnon_bandwidth_meV": null, "mean_spins_with_what_they_induce_μB": {"Fe": 0.99}, "chief_couplings": [{"pair": "Fe–Fe", "distance_Å": 4.1, "neighbours": 4, "spins": "opposed", "J_meV": -24.0}, {"pair": "Fe–Fe", "distance_Å": 5.8, "neighbours": 4, "spins": "parallel", "J_meV": 2.6}, {"pair": "Fe–Fe", "distance_Å": 6.74, "neighbours": 2, "spins": "opposed", "J_meV": 4.7}, {"pair": "Fe–Fe", "distance_Å": 8.2, "neighbours": 4, "spins": "parallel", "J_meV": 4.3}, {"pair": "Fe–Fe", "distance_Å": 8.89, "neighbours": 8, "spins": "opposed", "J_meV": -2.4}]}, "ground_state": {"method": "r²SCAN", "program": "dft", "energy_above_hull_meV_per_atom": 21, "magnetic_order": "antiferromagnetic"}, "notes_on_the_results": {"notes": ["The state that began with all its spins parallel has lost its moments, and lies 43 meV per spin above this order in r²SCAN, which is far less than parallel spins do in the model. So its spins don't follow the model, and none of these values can be relied on.", "In this calculation it is a metal.", "All of one atom's couplings add up to: Fe +131 meV. In such a sum each counts as positive where it favours this order. The model fades them out between 12 and 24 Å, and each sum is of the faded ones, though the chief couplings are given whole. In the model, parallel spins lie 96 meV per spin above this order, with the structure held.", "Cooled in UppASD, the model ends in another collinear order, 0.66 meV per spin below this order. That gain is 1.0% of the cooled state's energy. In that state the Fe–Fe pairs at 6.74 Å that are opposed in this order have a mean cosine of +1.00, and the Fe–Fe pairs at 8.89 Å that are opposed in this order have a mean cosine of +1.00.", "In a classical Monte Carlo (UppASD) the cooled state orders at 342 K, against 511 K in mean field. Since that state isn't the collinear order that was calculated, neither of its temperatures is given as a value. Couplings from small turns may not hold so far from the calculated order, so they suggest only that turning some spins would lower it. In one direction its order has next to no stiffness, since its layers or chains are hardly coupled or since couplings cancel, and a lone layer or chain of such spins never quite orders. So the Monte Carlo's figure is only an estimate: the temperature at which the order spreads across the finite sample that was simulated, or across one of its layers. Whether and where the real crystal orders would depend on its anisotropy and on quantum fluctuations, which are left out.", "The response is on a k-mesh of 432 points, with a smearing of 0.1 eV.", "A metal's distant couplings converge slowly. In our test on 142 metals of up to 16 atoms, by the force theorem, a k-mesh 1.5 times as fine, with the couplings faded out by 36 Å, changed the mean-field temperature by a median 1%. It changed those stiffnesses and magnon speeds that we would give as values by a median 3%, and one in ten by over 14%, and it reversed the order's stability against small turns in 9 of the metals."]}, "run_times": {"this_property": ["r²SCAN single point (14 atoms, 75 k-points, spin-polarised, light settings): 12 s on 4 vCPUs (AMD EPYC).", "r²SCAN single point with exchange couplings (14 atoms, 432 k-points, spin-polarised): 6.6 min on 8 vCPUs (Intel Xeon).", "UppASD, classical Heisenberg Monte Carlo temperature scan with the model's ground state (2 spins and 498 couplings per cell, supercells of some thousands of spins): 9.3 min on 2 vCPUs (AMD EPYC).", "Together these used 73 vCPU-minutes."]}}